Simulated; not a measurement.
{"formula": "BaSrRh2N2", "space_group": "P-4m2", "property": "optical response and colour of a metal", "method": {"name": "r²SCAN", "program": "dft", "known_error": "In our tests on 21 metals, its reflectance near 633 nm missed the measured one by 4 percentage points in the median, but by 19 to 28 in copper, TiN and AuAl₂, and in an earlier test by 38 in VN."}, "notes": ["The spectrum is that of independent particles, without local fields or spin–orbit coupling. The free electrons' damping isn't calculated, but taken as 0.1 eV. The transitions between bands are smeared by 0.1 eV, and their lifetimes, which would smooth peaks and dips, are left out.", "The lowest plasmon is taken as the first energy at which ε₁ rises through zero with an ε₂ under 2, or under 5 if that zero is sharp."], "values": {"unscreened_plasma_energy_of_free_electrons_eV": 4.94, "least_unscreened_plasma_energy_over_polarisations_eV": 1.39, "polarisation_of_plasmon_and_onset": "across c", "lowest_plasmon_eV": null, "interband_onset_eV": null, "reflectance_percent": {"450 nm": 45, "550 nm": 33, "633 nm": 47, "650 nm": 49}, "permittivity_at_633_nm": {"ε1": -0.34, "ε2": 4.3}, "dip_in_reflectance": {"wavelength_nm": 520, "reflectance_percent": 27}, "interband_ε2": {"0.5 eV": 24, "0.75 eV": 11, "1 eV": 7.0, "1.25 eV": 6.2, "1.5 eV": 6.4, "2 eV": 4.0, "3 eV": 7.3, "5 eV": 3.3}, "plasmonic_quality_−ε1/ε2_at_633_nm": 0.08, "colour_CIELAB": {"L*": 66, "a*": 19, "b*": -7, "C*": 20}, "sunlight_absorbed_by_an_opaque_piece_percent": 46, "daylight_through_a_10_nm_film_percent": 56, "width_of_hyperbolic_range_eV": 0.63, "absorption_of_a_small_sphere_in_water_um2_per_um3": {"400 to 700 nm": 28, "700 to 1350 nm": 6.3}, "mean_interband_ε2_from_800_to_2500_nm": 9.4}, "structure": {"cell": {"a": 3.781, "c": 8.177}, "sites": [["Ba", "1a", 0, 0, 0], ["Sr", "1d", 0, 0, 0.5], ["Rh", "2f", 0.5, 0.5, 0.2664], ["N", "2g", 0, 0.5, 0.2654]], "relaxed_in": "r²SCAN", "starting_structure": "a calculated one from the Open Quantum Materials Database"}, "ground_state": {"method": "r²SCAN", "program": "dft", "energy_above_hull_meV_per_atom": 15, "magnetic_order": "none"}, "notes_on_the_results": {"notes": ["A reflectance is a flat surface's at normal incidence, and the colour is that of its mirror reflection in daylight. They and ε are means over polarisations. The film is free-standing, and the sunlight is AM1.5G. The sphere is far smaller than the wavelength, and a value for a range is a mean over photon energy. The dip is the lowest clear local minimum from 390 to 750 nm, and its place is only rough.", "The crystal is so anisotropic that the film is calculated from the whole tensor of ε, and not from its mean. The film's value is the daylight that passes through flat grains which are much wider than the wavelength, averaged over all their orientations, for unpolarised light that falls face on. A single crystal 10 nm thick would pass 53 to 62%, depending on its orientation. A film whose grains are far smaller than its thickness would pass 56%, by Bruggeman's effective medium. We haven't tested either model of the grains against a measured film, and grains of a size between them can give a value outside both.", "The free electrons' plasma energy is 4.94 eV (6.0 across c and 1.4 along c). The plasmon is given for light polarised across c, where the crystal conducts best. That polarisation's ε₁ first rises through zero at 2.32 eV, but with an ε₂ of 4.1 that is too damped to count as a plasmon. With such a loss a zero counts only if its width is under a fifth of its energy, and this one's width is 0.48 eV. That polarisation has no plasmon up to 24 eV.", "Up to 8 eV, the mean ε₂ of the transitions between bands has a local peak of 11 at 2.7 eV. For light polarised across c, the ε₂ of the transitions between bands is already over 1 at 0.3 eV, the lowest energy that is looked at, so no onset is given.", "At 633 nm, by axis, ε is −4.4 + 4.5i across c and 7.7 + 3.8i along c. Depending on the polarisation, it reflects 58% across c and 25% along c, a contrast of 32 points by the unrounded values.", "Between 0.5 and 5 eV, a small sphere of it in water absorbs with its most prominent peak at 2.14 eV, where its cross-section for each volume is 36 μm² per μm³ and ε is −2.6 + 4.3i for the polarisation that absorbs most. By 5 eV that cross-section has risen further, to 59. The sphere's plasmon needs ε₁ near −3.5 and a small ε₂.", "From 1.31 eV to 1.94 eV the crystal is hyperbolic: ε₁ is negative for one polarisation and positive for another, and in both larger in size than ε₂. The loss matters least at 1.81 eV, where ε is −6.7 + 3.8i across c and 6.8 + 3.9i along c. Its lower end is set by the positive ε₁, and just beyond it ε is 5.9 + 5.9i along c. Its upper end is set by the negative ε₁, and just beyond it ε is −4.5 + 4.5i across c. The next widest such range is from 0.87 to 1.12 eV."]}, "run_times": {"this_property": ["r²SCAN single point with independent-particle optics (6 atoms, 512 k-points, 89 bands, k·p interpolation between the k-points): 82 s on 4 vCPUs (AMD EPYC)."]}}